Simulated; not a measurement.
{"formula": "Ba2Mg12Sn7", "space_group": "P-3", "property": "relaxed structure and formation energy", "method": {"name": "r²SCAN", "program": "dft", "known_error": "On alloys and other crystals with few anions or none in our tests, it missed measured formation enthalpies by 0.05 eV per atom and volumes by 1.5% on average. Its competing phases and elements may have used one too. Put on one zero, their energies agreed within 0.13 meV per atom in nine of ten, but about one magnetic run in fifty ended in another state."}, "notes": ["A learned potential took the relaxation's first steps, and DFT finished it. No distortion of lower symmetry was looked for, except any that an order of spins or orbitals brings, so the crystal may be unstable against one.", "The values with spin–orbit coupling rest on a further run, with no atom moved. All the others leave it out.", "The hull is built from a list of measured and predicted phases of these elements, in the same method. Most of those were relaxed by a learned potential and then loosely by DFT, which in a few left the potential's cell as it was.", "A label such as Mg1 counts that element's sites, in the structure's order.", "The formation energy is relative to bcc Ba, hcp Mg and grey Sn.", "Our list of phases has no other structure of this formula, so none was compared.", "With spin–orbit coupling a gap in r²SCAN is usually too narrow, so it needn't be nearer the real one than the gap without."], "caution": "Some of these results are doubtful; see the notes after them.", "structure": {"cell": {"a": 11.712, "c": 4.684}, "sites": [["Ba", "2d", "1/3", "2/3", 0.2422], ["Mg", "6g", 0.0508, 0.4279, 0.7499], ["Mg", "6g", 0.1137, 0.2581, 0.2409], ["Sn", "1a", 0, 0, 0], ["Sn", "6g", 0.1157, 0.7039, 0.7438]], "relaxed_in": "r²SCAN", "before_relaxation": {"source": "a calculated one from the Alexandria database", "space_group": "P-3", "cell": {"a": 11.765, "c": 4.704}, "sites": [["Ba", "2d", "1/3", "2/3", 0.2435], ["Mg", "6g", 0.0512, 0.4281, 0.7503], ["Mg", "6g", 0.1147, 0.2586, 0.248], ["Sn", "1a", 0, 0, 0], ["Sn", "6g", 0.1164, 0.704, 0.7459]]}}, "values": {"formation_energy_eV_per_atom": -0.392, "energy_above_hull_meV_per_atom": 0, "cohesive_energy_eV_per_atom": 2.65, "band_gap_eV": 0.11, "gap_is_direct": false, "least_direct_gap_eV": 0.49, "density_g_per_cm3": 4.17, "volume_Å3_per_atom": 26.49, "magnetic_order": "none", "formation_energy_with_spin_orbit_eV_per_atom": -0.394, "band_gap_with_spin_orbit_eV": 0.0, "dimensions_of_bonding": 3, "is_polar": false, "nearest_neighbours_Å": {"Mg–Sn": 2.86, "Ba–Sn": 3.64}, "neighbours": {"Ba": "6 Sn (3 at 3.64 and 3 at 3.65 Å) and 12 Mg at 3.85 to 4.15 Å", "Mg1": "4 Sn (1 at 2.92, 1 at 2.93 and 2 at 2.97 Å), 5 Mg at 3.22 to 3.43 Å and 3 Ba (1 at 3.85, 1 at 3.89 and 1 at 4.06 Å)", "Mg2": "4 Sn at 2.86 to 3.08 Å, 7 Mg at 3.22 to 3.57 Å and 1 Ba at 4.15 Å", "Sn1": "6 Mg at 2.86 Å", "Sn2": "7 Mg at 2.92 to 3.08 Å and 2 Ba at 3.64 and 3.65 Å"}, "lowest_mixture_of_other_formulas": [{"formula": "BaMg4Sn3", "space_group": "P4/mmm", "share_of_atoms": 0.762, "formation_energy_eV_per_atom": -0.464, "structure_is_by_analogy": true}, {"formula": "Mg2Sn", "space_group": "Fm-3m", "share_of_atoms": 0.143, "formation_energy_eV_per_atom": -0.26, "structure_is_from": "the Materials Project"}, {"formula": "Mg", "share_of_atoms": 0.095}], "energy_above_that_mixture_meV_per_atom": -2}, "notes_on_the_results": {"notes": ["With a gap as narrow as this crystal's, r²SCAN can put the wrong valley lowest, as it does in Ge.", "The relaxed crystal is itself among the listed phases, one from Alexandria.", "No moments survive from a start with parallel spins.", "The band gap is indirect, from Γ to L. The least direct gap lies at M.", "With spin–orbit coupling it has no gap, as the valence and conduction bands touch.", "In r²SCAN, a gap as narrow as this crystal's is often half the real one, or less."]}, "run_times": {"relaxation_and_ground_state": ["The learned potential PET-MAD, first guess at the structure, which DFT may not use (21 atoms): 9 s on 4 vCPUs (Intel Xeon).", "r²SCAN single point, 4 runs (21 atoms): from 11 s (24 k-points, light settings) to 36 s (20 k-points, spin-polarised) on 4 vCPUs, summing to 79 s.", "r²SCAN single point (21 atoms, 81 k-points): 9 s on 16 vCPUs (AMD EPYC).", "r²SCAN relaxation (21 atoms, 45 k-points, 5 steps): 12 s on 16 vCPUs (AMD EPYC).", "r²SCAN single point with band energies, 3 runs (21 atoms, 45 k-points): from 13 s (bands at 15 k-points) to 20 s (bands at 63 k-points) on 16 vCPUs (AMD EPYC), summing to 49 s.", "r²SCAN+SOC single point with band energies (21 atoms, 24 k-points, bands at 8 k-points): 22 s on 16 vCPUs (AMD EPYC).", "Together these used 30 vCPU-minutes."]}}